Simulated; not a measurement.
{"formula": "AlB2", "space_group": "P6/mmm", "property": "electric field gradients and quadrupole couplings", "method": {"name": "r²SCAN", "program": "dft", "known_error": "In our tests on 74 crystals, 83 quadrupole couplings of various elements lay typically 10% from the measured ones, and within 25% four times in five, though small ones can be far off."}, "notes": ["The gradients are for atoms at rest. Vzz is the tensor's principal value of largest size. A coupling is the size of eQVzz/h, for the isotope's tabulated quadrupole moment Q (Stone, IAEA, INDC(NDS)-0833, 2021)."], "caution": "Some of these results are doubtful; see the notes after them.", "values": {"sites": {"Al": {"Vzz_1e21_V_per_m2": 0.24, "asymmetry": 0.0, "Vzz_axis": "along c", "isotope": "27Al", "quadrupole_coupling_size_MHz": 0.836, "highest_NQR_line_MHz": 0.251}, "B": {"Vzz_1e21_V_per_m2": 0.97, "asymmetry": 0.0, "isotope": "11B", "quadrupole_coupling_size_MHz": 0.956, "highest_NQR_line_MHz": 0.478}}}, "structure": {"cell": {"a": 2.993, "c": 3.269}, "sites": [["Al", "1a", 0, 0, 0], ["B", "2d", "1/3", "2/3", 0.5]], "relaxed_in": "r²SCAN", "starting_structure": "a calculated one from the Materials Project"}, "ground_state": {"method": "r²SCAN", "program": "dft", "energy_above_hull_meV_per_atom": 18, "magnetic_order": "none"}, "notes_on_the_results": {"notes": ["By Löwdin's projections, Al's p orbital along the axis of Vzz holds 0.43 electrons, and the two across it 0.49 each on average. These counts move charge from anions to cations, so they compare only between sites with like neighbours, and to about 0.03 electron. So small an imbalance says little about the gradient.", "At B, a coarser mesh of k-points may change the gradient by up to a quarter, or by 0.04 × 10²¹ V/m² where it is small."]}, "run_times": {"this_property": ["r²SCAN single point with electric field gradients (3 atoms, 46,546 k-points): 2 s on 16 vCPUs (AMD EPYC).", "r²SCAN single point with electric field gradients (3 atoms, 18,225 k-points): 7 s on 4 vCPUs (AMD EPYC).", "r²SCAN single point (3 atoms, 9,680 k-points): 5 s on 4 vCPUs (AMD EPYC).", "Together these used 80 vCPU-seconds."]}}